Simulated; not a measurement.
{"formula": "LaFeGa6", "space_group": "P4/mmm", "property": "magnetic ground state among collinear orders", "method": {"name": "r²SCAN", "program": "dft", "known_error": "On metals of V to Ni other than oxides and halides in our tests, it told rightly whether a magnet has a net moment or is an antiferromagnet in 82 of 96, made strong magnets' net moments 14% too large on average, and gave moments to 13 of 22 that have no magnetic order. Its competing phases and elements may have used any of our builds. Put on one zero, their energies agreed within 0.13 meV per atom in nine of ten, but about one magnetic run in fifty ended in another state."}, "notes": ["The moments are spins alone, and a site's is that within a sphere whose radius is about 0.4 of its atom's shortest bond.", "r²SCAN puts the magnetic metals Cr, Fe and Co too low in energy beside many of their compounds, so one that has been made can seem unstable, most of all where that element is among its competing phases.", "Plain r²SCAN's moments in the antiferromagnetic metals that we tested were about right where the measured ones are large, but 1 to 2 μB too high where those are about 2 μB or less. Plain r²SCAN also gives moments, small or large, to many metals that have no magnetic order."], "caution": "Some of these results are doubtful; see the notes after them.", "structure": {"cell": {"a": 4.32, "c": 7.935}, "sites": [["La", "1a", 0, 0, 0], ["Fe", "1b", 0, 0, 0.5], ["Ga", "2h", 0.5, 0.5, 0.1527], ["Ga", "4i", 0, 0.5, 0.3342]], "relaxed_in": "r²SCAN", "starting_structure": "a calculated one from the Open Quantum Materials Database"}, "values": {"magnetic_order": "antiferromagnetic", "kind_of_order_is_decided_in_this_method": true, "net_moment_μB_per_formula_unit": 0.0, "site_moments_μB": {"Fe": [2.31, -2.31]}, "list_of_orders": [{"order": "the ground state's order (spins opposed in all of the Fe–Fe pairs at 4.32 Å and none at 7.94 Å)", "energy_meV_per_magnetic_atom": -28}, {"order": "spins opposed in all of the Fe–Fe pairs at 4.32 Å and all at 7.94 Å", "energy_meV_per_magnetic_atom": -20}, {"order": "spins opposed in half of the Fe–Fe pairs at 4.32 Å and all at 7.94 Å", "energy_meV_per_magnetic_atom": -19.3}, {"order": "spins opposed in half of the Fe–Fe pairs at 4.32 Å and none at 7.94 Å", "energy_meV_per_magnetic_atom": -10.8}, {"order": "parallel spins", "energy_meV_per_magnetic_atom": 0}]}, "ground_state": {"method": "r²SCAN", "program": "dft", "energy_above_hull_meV_per_atom": 16}, "notes_on_the_results": {"notes": ["By their coarse meshes of k-points, the list's energies can be several meV off.", "Spins are opposed in all of the Fe–Fe pairs at 4.32 Å and in none at 6.11 Å. The spins form alternating (110) layers, 3.1 Å apart.", "This is the lowest state found from 11 collinear starts. The list's distances and energies, per Fe, are from rougher runs with fewer k-points, on the structure relaxed from parallel spins. With the two compared states relaxed and with the full k-points, this state lies 31 meV per Fe below parallel spins. The list leaves out further states, from +14.5 up."]}}